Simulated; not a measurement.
{"formula": "Rb4PoS", "space_group": "R-3m", "property": "electric field gradients and quadrupole couplings", "method": {"name": "r²SCAN+rVV10", "program": "dft", "known_error": "In our tests on 74 crystals, 83 quadrupole couplings of various elements lay typically 10% from the measured ones, and within 25% four times in five, though small ones can be far off."}, "notes": ["The gradients are for atoms at rest. Vzz is the tensor's principal value of largest size. A coupling is the size of eQVzz/h, for the isotope's tabulated quadrupole moment Q (Stone, IAEA, INDC(NDS)-0833, 2021). A site's number counts its element's sites in the structure's order.", "Spin–orbit coupling is left out, which can move the gradients at and beside Po. In our tests it moved some heavy elements' by next to nothing, and Bi's in Bi₂Se₃ by over half.", "We haven't compared a gradient at Po with measurement, so the known error doesn't cover it.", "The remaining notes are on the crystal's structure and ground state.", "Nearly all the compounds of Po from which the hull is built are copies of like elements' compounds, so a missing competing phase is likelier than usual.", "Without spin–orbit coupling, the gap in r²SCAN+rVV10 of a compound of Pb, Bi or Po can be far wider than the real one, as it is in PbTe and Bi₂Te₃.", "With spin–orbit coupling a gap in r²SCAN+rVV10 is usually too narrow, so it needn't be nearer the real one than the gap without."], "structure": {"cell": {"a": 5.781, "c": 28.379}, "sites": [["Rb", "6c", 0, 0, 0.1329], ["Rb", "6c", 0, 0, 0.3836], ["Po", "3a", 0, 0, 0], ["S", "3b", 0, 0, 0.5]], "relaxed_in": "r²SCAN+rVV10", "starting_structure": "a guess, made by putting other elements into another crystal's structure, with its cell estimated from like compounds, by learned potentials and a fit to DFT's volumes"}, "values": {"sites": {"Rb1": {"Vzz_1e21_V_per_m2": 1.31, "asymmetry": 0.0, "Vzz_axis": "along c (towards a neighbouring Po)", "isotope": "87Rb", "quadrupole_coupling_size_MHz": 4.23, "highest_NQR_line_MHz": 2.11}, "Rb2": {"Vzz_1e21_V_per_m2": -2.25, "asymmetry": 0.0, "Vzz_axis": "along c (towards a neighbouring S)", "isotope": "87Rb", "quadrupole_coupling_size_MHz": 7.25, "highest_NQR_line_MHz": 3.63}, "Po": {"Vzz_1e21_V_per_m2": 12.7, "asymmetry": 0.0}, "S": {"Vzz_1e21_V_per_m2": -1.84, "asymmetry": 0.0, "isotope": "33S", "quadrupole_coupling_size_MHz": 3.09, "highest_NQR_line_MHz": 1.54}}}, "ground_state": {"method": "r²SCAN+rVV10", "program": "dft", "energy_above_hull_meV_per_atom": 30, "magnetic_order": "none"}, "run_times": {"this_property": ["r²SCAN+rVV10 single point with electric field gradients (6 atoms, 196 k-points): 22 s on 4 vCPUs (Intel Xeon)."]}}